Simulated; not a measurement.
{"material": "amorphous Al₂SiO₅", "defect": "Ga in place of Al", "method": "These results are calculated by density functional theory, in the hybrid HSE06 unless a key names another functional. The film is modelled by 6 periodic cells, with no surface, which were chosen from 8 for a low energy, a wide gap and few dangling bonds. First the learned potential PET-MAD-S 1.6 quenched them from the melt at about 70 K/ps, with springs to keep hot anions from pairing. r²SCAN then aged each by keeping whichever of over 100 local disturbances lowered it, and r²SCAN+rVV10 relaxed it to zero stress. Plain r²SCAN then relaxed its atoms once more. Each site is a random Al atom of a cell. The film only relaxes about the defect, and isn't melted or annealed with it, so an impurity that was there during growth may be bonded otherwise. Our plane-wave PAW DFT code relaxed each charge at fixed volume and spin, first in r²SCAN (500 eV) from distorted starts and from the neighbouring charges' structures, and then in HSE06 (450 eV) from the best of those, at the k-point (¼, ¼, ¼), with Γ too for the band edges. Spin–orbit coupling and zero-point motion are left out. Charged cells have Kumagai and Oba's correction, and vertical levels that of Gake et al., both in our own code, with the film's dielectric constants from perturbation theory in r²SCAN, at Γ in one to three of its cells.", "known_error": "In our tests, mostly on vacancies, H and main-group guests in oxides and nitrides, a site's thermodynamic level in HSE06 moved by 0.05 eV in VASP at the same structures (root mean square), by 0.2 in a cell four times as large, and by 0.2 with 60% more starts, which moved a mean of six sites by 0.1. Most hardly moved, and a few by 1 eV or more. Those starts moved HSE06's vertical levels by 0.4 eV, and formation energies in both HSE06 and r²SCAN by 0.2, apart from two sites in Si₃N₄. Where we compared them, HSE06's gaps of such cells lay from about 1.5 eV under measured ones (SiO₂ and AlN) to about 1 over (Nb₂O₅), so whether a level near an edge is in a real film's gap isn't settled.", "check_against_measurements": "In HSE06, eleven vertical levels in amorphous oxides were 0.9 eV from measured absorption, photoemission and detrapping energies (root mean square), which misses our bar of 0.6, though an absorption also has the attraction that these leave out. The error in a change was 1.2 eV, against 2.1 for predicting none. HSE06's thermodynamic levels in two silicate glasses failed against redox potentials in melts: under 80% of pairs were in order, and changes were worse than predicting none. A melt compensates each charge and these cells don't, and the errors follow the defect's charge, by about 1 eV for each unit.", "warnings": ["Some of these results are doubtful; see the notes after them."], "definitions": "A level is the Fermi level at which two relaxed charges are equal in energy, whatever barrier lies between them. A vertical level keeps the atoms of its first charge, and has no attraction between electron and hole. Each method's edges are its own highest filled and lowest empty levels of the same cell with nothing added. They can be tail states, and they and the film's own traps can lie on the miscoordinated atoms that a fast quench leaves. U is the level at which a charge gains an electron less that at which it loses one. It is given only at sites where every carrier is on or beside the defect, and the spin on the Ga changes in both steps with no bond between anions made or broken, so its mean needn't be the difference of the mean levels. A carrier counts as spread if under about half of it lies in a sphere of 15 atoms' volume. So small a cell can't hold a shallow, hydrogen-like state. A state with no unpaired electron is spin-restricted. Each method has its own state of each charge, which is the lowest that it found, except that one with a spread carrier has to be 0.7 eV lower to count, and one with a carrier trapped elsewhere 0.5 eV. Charges that weren't tried can be lower, as the film itself can trap further carriers. A bond is any contact within 0.45 Å of the covalent radii's sum that no third atom bridges at over 80°. Formation energies have the Fermi level at the method's own valence edge, and exchange atoms with α-Ga and fcc Al. They leave out what the glass itself gained, where undoing the defect shows a gain. If the Ga held all the change, its formal valence would be the charge plus 3. An atom's spin or share is that in its Voronoi cell.", "charges_tried": ["+1", "0", "−1", "−2"], "site": "2 of 6", "place_angstrom": [9.54, 1.32, 1.43], "bonds_of_the_Al_that_was_there_in_r2scan": "O at 1.68, O at 1.77, O at 1.81, O at 1.82 Å", "the_host_cells_atoms_by_number_of_bonds_in_r2scan": {"Al": {"4": 16, "5": 11, "6": 1}, "O": {"2": 30, "3": 38, "4": 2}, "Si": {"4": 13, "5": 1}}, "structure_before_relaxing_made_from_the_r2scan_host": {"lattice_angstrom": [[11.079, -0.088, 0.298], [-0.092, 10.997, 0.283], [0.301, 0.283, 11.0]], "positions_angstrom": {"Al1": [8.32, 9.48, 2.45], "Al2": [10.05, 2.22, 4.57], "Al3": [3.9, 4.94, 5.6], "Al4": [10.62, 6.99, 7.63], "Al5": [1.14, 9.15, 8.44], "Al6": [11.02, 3.93, 8.86], "Al7": [6.73, 7.76, 1.26], "Al8": [3.5, 9.99, 9.4], "Al9": [7.45, 3.25, 11.13], "Al10": [9.58, 10.1, 8.43], "Al11": [2.56, 9.08, 6.22], "Al12": [9.04, 7.84, 9.87], "Al13": [9.25, 2.22, 7.67], "Al14": [9.83, 6.77, 1.88], "Al15": [8.51, 3.86, 2.86], "Al16": [9.08, 5.54, 4.96], "Al17": [2.67, 10.23, 3.21], "Al18": [0.98, 4.23, 3.86], "Al19": [1.66, 1.98, 1.41], "Al20": [7.14, 1.62, 5.82], "Al21": [6.53, 9.28, 9.59], "Al22": [8.64, 0.31, 10.36], "Al23": [6.57, 4.61, 5.22], "Al24": [4.54, 7.04, 9.1], "Al25": [0.09, 7.11, 4.33], "Al26": [6.05, 2.32, 2.96], "Al27": [8.04, 5.15, 8.1], "O28": [1.95, 9.27, 10.18], "O29": [0.46, 5.68, 8.0], "O30": [9.19, 2.15, 3.0], "O31": [6.58, 2.79, 4.61], "O32": [3.12, 4.11, 4.31], "O33": [7.68, 5.02, 3.88], "O34": [10.85, 0.31, 4.79], "O35": [7.87, 5.13, 6.3], "O36": [8.77, 2.04, 11.02], "O37": [8.8, 9.84, 4.04], "O38": [9.01, 0.75, 8.56], "O39": [4.33, 9.93, 3.52], "O40": [2.69, 5.3, 6.7], "O41": [7.09, 3.27, 1.89], "O42": [9.29, 3.86, 8.23], "O43": [2.78, 7.23, 0.8], "O44": [4.39, 2.6, 2.6], "O45": [6.68, 2.18, 7.42], "O46": [2.12, 1.47, 8.75], "O47": [9.19, 9.67, 6.52], "O48": [2.08, 0.93, 2.95], "O49": [10.76, 4.17, 10.54], "O50": [5.41, 6.93, 7.6], "O51": [6.47, 0.67, 2.85], "O52": [2.1, 10.29, 4.94], "O53": [2.97, 2.56, 10.99], "O54": [4.42, 0.45, 9.49], "O55": [5.19, 3.97, 6.36], "O56": [4.92, 6.14, 10.51], "O57": [1.19, 8.13, 6.9], "O58": [0.13, 1.49, 0.96], "O59": [1.9, 1.23, 6.1], "O60": [2.02, 9.55, 1.78], "O61": [4.74, 0.02, 0.97], "O62": [0.26, 10.78, 8.01], "O63": [2.81, 6.72, 8.91], "O64": [0.75, 2.51, 4.41], "O65": [9.88, 6.75, 10.98], "O66": [11.14, 8.75, 4.73], "O67": [10.19, 6.49, 6.04], "O68": [4.82, 8.81, 9.49], "O69": [8.16, 4.76, 10.61], "O70": [8.91, 10.67, 1.36], "O71": [9.78, 6.63, 3.64], "O72": [10.52, 8.4, 8.78], "O73": [4.28, 3.05, 8.61], "O74": [5.27, 7.12, 1.75], "O75": [6.09, 2.35, 10.58], "O76": [10.08, 4.07, 4.4], "O77": [3.99, 8.23, 5.79], "O78": [9.46, 4.86, 1.74], "O79": [6.57, 9.38, 2.09], "O80": [3.86, 5.07, 1.9], "O81": [1.8, 3.55, 2.3], "O82": [0.22, 7.73, 1.23], "O83": [6.73, 8.28, 5.76], "O84": [7.4, 9.39, 8.09], "O85": [1.94, 4.03, 8.9], "O86": [8.38, 7.82, 1.85], "O87": [5.28, 6.05, 5.12], "O88": [7.28, 7.98, 10.51], "O89": [6.83, 10.92, 5.97], "O90": [6.76, 10.86, 10.44], "O91": [8.91, 6.65, 8.48], "O92": [9.09, 9.67, 10.1], "O93": [6.51, 4.49, 8.61], "O94": [1.26, 5.91, 4.01], "O95": [2.74, 9.84, 7.84], "O96": [8.93, 1.95, 5.95], "O97": [11.11, 2.34, 7.89], "Si98": [5.34, 7.43, 6.08], "Si99": [1.15, 1.21, 7.51], "Si100": [1.43, 0.9, 4.54], "Si101": [9.64, 5.13, 11.1], "Si102": [5.55, 0.85, 10.54], "Si103": [7.43, 9.55, 6.48], "Si104": [10.03, 9.82, 5.03], "Si105": [1.62, 8.35, 0.8], "Si106": [2.1, 5.53, 8.14], "Si107": [5.66, 3.39, 7.85], "Si108": [2.92, 2.74, 9.41], "Si109": [3.39, 3.83, 2.73], "Si110": [5.46, 10.49, 2.56], "Si111": [4.12, 6.33, 0.95], "Ga112": [9.54, 1.32, 1.43]}}, "gap_in_hse06_ev": 5.74, "gap_in_r2scan_ev": 4.62, "levels": [{"charges": "+1/0", "above_valence_edge_in_hse06_ev": 0.75, "below_conduction_edge_in_hse06_ev": 5.0, "above_valence_edge_in_r2scan_ev": 0.06, "notes_on_hse06": ["Here a carrier lies mainly on the film's atoms beyond the defect's first neighbours at charge +1, in a trap that the film has anyway or that the defect made."]}, {"charges": "0/−1", "above_valence_edge_in_hse06_ev": 5.38, "below_conduction_edge_in_hse06_ev": 0.36, "above_valence_edge_in_r2scan_ev": 4.4}, {"charges": "−1/−2", "above_valence_edge_in_hse06_ev": 4.57, "below_conduction_edge_in_hse06_ev": 1.18, "above_valence_edge_in_r2scan_ev": 3.77}, {"charges": "0/−2", "above_valence_edge_in_hse06_ev": 4.97, "below_conduction_edge_in_hse06_ev": 0.77, "above_valence_edge_in_r2scan_ev": 4.09}], "vertical_levels": [{"from_charge": "−1", "to_charge": "0", "above_valence_edge_in_hse06_ev": 2.53, "below_conduction_edge_in_hse06_ev": 3.22}, {"from_charge": "−1", "to_charge": "−2", "above_valence_edge_in_hse06_ev": 6.29, "below_conduction_edge_in_hse06_ev": -0.55, "notes_on_hse06": ["Here it lies within the conduction band."]}, {"from_charge": "−2", "to_charge": "−1", "above_valence_edge_in_hse06_ev": 2.82, "below_conduction_edge_in_hse06_ev": 2.92}], "u_by_charge_in_hse06_ev": {"−1": -0.81}, "states_in_hse06": [{"charge": "+1", "unpaired_electrons": 1, "carriers": "some trapped elsewhere in the film", "lowest_of_the_charges_tried_at_fermi_levels": "below 0.75 eV", "formation_energy_in_r2scan_ev": 2.96, "correction_included_in_hse06_ev": 0.27, "bonds_of_the_added_Ga": "O at 1.73, O at 1.86, O at 1.90, O at 1.90 Å", "atoms_with_most_spin": [{"atom": "O94", "spin": 0.57, "from_the_added_atom_angstrom": 6.1, "bonds": "Al at 1.77, Al at 1.80 Å"}, {"atom": "O71", "spin": 0.42, "from_the_added_atom_angstrom": 5.7, "bonds": "Al at 1.81, Al at 1.91, Al at 2.00 Å"}], "other_minima": [{"uncorrected_energy_over_this_in_hse06_ev": 0.08, "unpaired_electrons": 1}, {"uncorrected_energy_over_this_in_hse06_ev": 0.65, "unpaired_electrons": 1, "carriers": "on or beside the defect"}], "unpaired_electrons_tried_in_either_method": [1], "starts": {"HSE06": 3, "r²SCAN": 9}, "largest_force_ev_per_angstrom": 0.016, "relaxed_positions_of_atoms_that_moved_over_0.15_angstrom": {"Al2": [10.13, 2.3, 4.67], "Al4": [10.33, 6.77, 7.84], "Al5": [1.18, 9.06, 8.22], "Al7": [6.83, 7.72, 1.39], "Al11": [2.69, 9.15, 6.03], "Al14": [10.0, 6.79, 1.97], "Al16": [9.22, 5.52, 5.06], "Al17": [2.58, 10.3, 3.05], "Al18": [1.03, 4.29, 3.99], "Al25": [0.26, 7.43, 4.88], "Al27": [7.98, 5.06, 8.21], "O30": [9.25, 2.31, 3.09], "O32": [3.01, 4.41, 4.25], "O33": [7.82, 5.05, 3.97], "O37": [8.69, 10.12, 4.08], "O39": [4.2, 9.83, 3.37], "O43": [3.05, 7.57, 0.76], "O44": [4.36, 2.83, 2.69], "O51": [6.28, 0.66, 2.93], "O57": [1.25, 8.15, 6.42], "O60": [1.86, 9.71, 1.63], "O66": [10.98, 8.92, 4.57], "O67": [10.05, 6.66, 6.17], "O71": [10.16, 6.56, 3.77], "O72": [10.59, 8.29, 8.67], "O74": [5.45, 6.87, 1.78], "O76": [10.29, 4.12, 4.73], "O77": [4.1, 8.26, 5.66], "O80": [3.59, 5.2, 1.72], "O82": [0.39, 7.6, 1.11], "O86": [8.49, 7.82, 2.08], "O88": [7.34, 8.07, 10.63], "O91": [8.79, 6.57, 8.67], "O92": [9.24, 9.66, 10.09], "O94": [1.11, 6.08, 4.1], "O95": [2.77, 9.75, 7.71], "Si104": [9.95, 10.0, 5.02], "Si105": [1.68, 8.43, 0.68], "Si109": [3.3, 4.01, 2.68]}}, {"charge": "0", "unpaired_electrons": 0, "lowest_of_the_charges_tried_at_fermi_levels": "above 0.75 eV and below 4.97 eV", "formation_energy_in_r2scan_ev": 3.02, "bonds_of_the_added_Ga": "O at 1.74, O at 1.85, O at 1.89, O at 1.90 Å", "unpaired_electrons_tried_in_either_method": [0], "starts": {"HSE06": 1, "r²SCAN": 9}, "largest_force_ev_per_angstrom": 0.024, "relaxed_positions_of_atoms_that_moved_over_0.15_angstrom": {"O76": [10.19, 4.11, 4.53]}}, {"charge": "−1", "unpaired_electrons": 1, "carriers": "on or beside the defect", "formation_energy_in_r2scan_ev": 7.42, "correction_included_in_hse06_ev": 0.22, "bonds_of_the_added_Ga": "O at 1.76, O at 1.93, O at 2.00 Å", "atoms_with_most_spin": [{"atom": "Ga112", "spin": 0.49}], "unpaired_electrons_tried_in_either_method": [1], "starts": {"HSE06": 1, "r²SCAN": 16}, "largest_force_ev_per_angstrom": 0.022, "relaxed_positions_of_atoms_that_moved_over_0.15_angstrom": {"Al1": [8.33, 9.74, 2.26], "Al2": [10.06, 2.41, 4.79], "Al9": [7.46, 3.21, 10.9], "Al10": [9.65, 9.99, 8.33], "Al13": [8.96, 2.23, 7.99], "Al15": [8.42, 3.81, 2.71], "Al22": [8.55, 0.35, 10.05], "O30": [9.21, 2.29, 3.24], "O36": [8.52, 2.15, 9.9], "O37": [8.92, 10.03, 3.83], "O38": [8.92, 0.5, 8.21], "O39": [4.26, 9.79, 3.46], "O41": [7.08, 3.11, 1.76], "O42": [9.31, 3.98, 8.12], "O43": [3.03, 7.46, 0.85], "O47": [9.17, 9.56, 6.38], "O51": [6.32, 0.61, 2.9], "O58": [0.24, 1.23, 1.11], "O70": [8.63, 11.02, 1.12], "O74": [5.51, 6.92, 1.77], "O76": [10.28, 4.2, 4.69], "O80": [3.73, 5.17, 1.9], "O82": [0.37, 7.58, 1.19], "O84": [7.36, 9.24, 8.02], "O86": [8.54, 8.03, 1.75], "O96": [8.89, 2.1, 6.09], "O97": [11.0, 2.28, 8.08], "Ga112": [9.63, 1.63, 1.4]}}, {"charge": "−2", "unpaired_electrons": 0, "carriers": "on or beside the defect", "lowest_of_the_charges_tried_at_fermi_levels": "above 4.97 eV", "formation_energy_in_r2scan_ev": 11.2, "correction_included_in_hse06_ev": 0.93, "bonds_of_the_added_Ga": "O at 1.78, O at 2.04, O at 2.19, Al at 2.62 Å", "other_minima": [{"uncorrected_energy_over_this_in_hse06_ev": 0.35, "unpaired_electrons": 0}], "unpaired_electrons_tried_in_either_method": [0, 2], "starts": {"HSE06": 2, "r²SCAN": 19}, "largest_force_ev_per_angstrom": 0.04, "relaxed_positions_of_atoms_that_moved_over_0.15_angstrom": {"Al1": [8.37, 9.74, 2.22], "Al2": [10.01, 2.5, 4.82], "Al9": [7.67, 3.08, 11.07], "Al10": [9.72, 9.95, 8.28], "Al13": [9.07, 2.21, 7.99], "Al15": [8.36, 3.81, 2.69], "Al18": [1.03, 4.31, 4.02], "Al22": [8.57, 0.3, 9.97], "O30": [9.12, 2.36, 3.34], "O34": [10.86, 0.28, 4.97], "O36": [8.53, 2.09, 9.76], "O37": [8.94, 10.0, 3.81], "O38": [8.99, 0.45, 8.12], "O41": [6.88, 3.32, 1.85], "O42": [9.37, 3.98, 8.12], "O43": [2.97, 7.35, 0.87], "O45": [6.53, 2.09, 7.42], "O47": [9.16, 9.5, 6.38], "O58": [0.09, 1.35, 1.1], "O61": [4.73, -0.16, 0.89], "O67": [10.17, 6.65, 6.01], "O70": [8.68, 10.93, 1.0], "O74": [5.46, 6.96, 1.76], "O75": [6.13, 2.24, 10.76], "O76": [10.32, 4.27, 4.79], "O82": [0.33, 7.62, 1.18], "O84": [7.22, 9.24, 7.95], "O86": [8.53, 8.01, 1.73], "O90": [6.72, 10.8, 10.29], "O92": [9.02, 9.59, 9.9], "O96": [8.86, 2.15, 6.13], "O97": [11.04, 2.26, 8.1], "Ga112": [9.47, 1.77, 1.26]}}], "notes_on_the_results": {"warnings": ["HSE06 often shares a hole between two O in silica, as at five of our six sites of Al there, where spin resonance finds it on one."]}}